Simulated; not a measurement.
{"material": "amorphous In₁₄As₅Se₇₂Te₉", "nominal_atomic_percent": {"As": 5.0, "In": 14.0, "Se": 72.0, "Te": 9.0}, "how_its_cells_were_made": "A learned potential (a NEP) cooled 6 melts of about 100 atoms (starting temperature 1200 K) at 0.7 to 2.1 K/ps, under 0.3 GPa, and another, PET-MAD, annealed them. VASP, in r²SCAN+rVV10 without spin, then relaxed each glass's atoms and volume at 0 K. The melts were cooled under a load, which was chosen to bring six trial glasses near their measured densities. So fast a quench leaves more disorder than a real glass has, and the composition may really crystallise or unmix.", "cell": "Number 5 of 6. One cell's values scatter about the glass's.", "atoms_in_the_cell": {"As": 5, "In": 13, "Se": 70, "Te": 9}, "structure": {"method": "A learned potential's quench, last relaxed in r²SCAN+rVV10 by our DFT code.", "cubic_cell_side_angstrom": 14.192, "positions_angstrom": {"As": [[14.09, 10.12, 3.8], [13.78, 12.11, 10.76], [7.94, 9.55, 10.56], [6.62, 3.75, 4.55], [0.73, 7.43, 6.55]], "In": [[3.27, 10.34, 6.74], [4.94, 10.13, 3.48], [11.06, 9.5, 1.91], [10.88, 11.92, 5.19], [5.53, 4.81, 1.2], [10.8, 10.67, 12.63], [7.81, 10.16, 6.6], [3.11, 7.45, 9.41], [7.87, 8.86, 0.2], [10.83, 11.18, 8.8], [8.09, 7.04, 3.74], [11.48, 8.22, 5.92], [4.33, 6.67, 5.38]], "Se": [[3.05, 14.05, 5.58], [12.12, 2.76, 8.69], [8.32, 2.84, 12.99], [2.76, 8.54, 11.83], [5.07, 2.45, 0.23], [1.85, 12.05, 5.2], [5.09, 8.95, 8.5], [10.22, 5.95, 5.09], [11.4, 4.32, 11.7], [1.53, 1.97, 8.44], [9.01, 13.63, 3.25], [12.32, 13.42, 9.41], [12.45, 11.6, 2.84], [7.76, 0.34, 5.07], [9.4, 9.63, 4.56], [4.42, 4.52, 3.81], [2.74, 2.18, 0.19], [12.56, 8.84, 13.98], [11.98, 0.19, 5.22], [3.52, 0.66, 10.74], [2.93, 6.16, 0.75], [9.64, 7.31, 1.57], [2.2, 2.52, 11.43], [3.93, 11.98, 1.98], [6.6, 5.93, 11.5], [0.79, 5.42, 10.87], [9.14, 8.85, 8.52], [0.03, 3.73, 8.07], [12.06, 12.94, 13.38], [12.74, 6.05, 10.86], [12.94, 6.58, 7.52], [1.29, 9.09, 8.22], [6.67, 1.91, 11.59], [6.6, 0.82, 8.06], [0.69, 12.65, 8.69], [6.74, 7.22, 6.04], [1.04, 4.48, 4.13], [14.03, 3.85, 0.37], [9.31, 4.9, 7.01], [2.53, 5.83, 7.23], [5.73, 10.23, 13.27], [9.3, 8.28, 12.08], [8.94, 11.73, 10.89], [13.9, 1.56, 13.93], [3.26, 12.36, 8.59], [2.63, 1.45, 2.54], [6.15, 8.22, 2.24], [10.7, 0.23, 12.2], [9.12, 12.47, 7.17], [2.98, 8.7, 4.53], [12.5, 10.51, 6.74], [0.01, 1.64, 11.6], [1.56, 6.76, 12.83], [5.99, 1.48, 4.0], [9.28, 0.98, 14.03], [13.38, 3.1, 3.94], [7.82, 4.5, 2.55], [1.31, 9.74, 1.79], [0.07, 10.48, 14.15], [12.52, 9.98, 10.54], [10.92, 0.82, 3.2], [5.94, 13.11, 1.73], [5.91, 6.79, 13.57], [10.59, 5.45, 13.6], [5.73, 4.78, 8.38], [1.32, 1.35, 6.05], [9.21, 11.08, 0.7], [4.54, 5.17, 10.53], [5.68, 11.36, 5.66], [12.79, 8.05, 3.59]], "Te": [[0.33, 0.8, 3.1], [3.76, 13.12, 12.54], [6.55, 12.6, 13.42], [11.8, 4.31, 1.44], [8.27, 1.95, 9.51], [0.98, 6.36, 2.37], [10.53, 2.65, 6.72], [4.42, 10.83, 10.31], [4.91, 2.74, 7.3]]}}, "density": {"method": "The volume that VASP's r²SCAN+rVV10 gave after the learned potential's quench.", "known_error": "It was about 4% under the measured density in 32 chalcogenide glasses and films.", "g_per_cm3": 4.96}, "thermal_conductivity": {"method": "Calculated by the harmonic theory of Allen and Feldman, in r²SCAN+rVV10 without spin, by our plane-wave PAW DFT code. That relaxed the cell's atoms again at its volume, to 0.003 eV/Å, and found its force constants by perturbation theory, at 300 eV and Γ. They were interpolated to 4×4×4 wavevectors. The long-ranged forces of the Born charges are left out in this cell, where the filled and empty levels at that k-point, which may be a defect's, lie within 0.5 eV, and the levels there are smeared by 0.05 eV. A mode's diffusivity sums its couplings to the others by the heat flux, and we gave that sum's delta function a Gaussian's standard deviation of 0.36 meV, which is four spacings of the lower half of the modes. The modes have Bose–Einstein statistics, and the structure is frozen at every temperature. Anharmonicity, the long free paths of sound waves, any electrons' heat and a film's interfaces are left out.", "known_error": "It usually reads low, and it failed its check on changes. For about 35 chalcogenide glasses and films at room temperature, it gave a median of about 0.75 of the measured value, and 0.6 to 1.15 for eight in ten. Most bulk selenides read about 0.7, as did Ge₂Sb₂Te₅, the best-measured film, while one laboratory's films and two Te-rich glasses mostly read high. It followed the changes among bulk Ge–Ga–Se glasses, but among like tellurides it did worse than assuming none. Other temperatures are unchecked, and many such glasses soften or crystallise below 600 K.", "at_300_k_w_per_m_k": 0.163, "along_x_y_and_z_at_300_k_w_per_m_k": [0.144, 0.143, 0.203], "by_temperature_w_per_m_k": {"100 K": 0.149, "150 K": 0.158, "200 K": 0.161, "250 K": 0.163, "300 K": 0.163, "400 K": 0.164, "500 K": 0.165, "600 K": 0.165}}, "notes_on_the_results": {"remarks": ["1 of the 6 melts showed Bragg peaks at first, and ended amorphous only when cooled again, faster."]}, "run_times": ["r²SCAN+rVV10 relaxation, perturbation theory and Allen–Feldman sums in our DFT code (97 atoms): 1,017 s on 16 vCPUs (AMD EPYC)."]}